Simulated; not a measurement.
{"formula": "Ba3SrAg2", "space_group": "C2/m", "property": "Bader charges", "method": {"name": "r²SCAN, with Bader's analysis of the density", "program": "our DFT code", "known_error": "In our tests on over 100 crystals, our DFT code's and VASP's mean charges of an element differed by 0.01 e in the median, and by about 0.3 e at most, in perchlorates, where our DFT code's match a calculation with all the electrons."}, "notes": ["Sites are numbered by element in the order of the structure's list, and are given only where an element's atoms differ by 0.05 e or more.", "A Bader charge is not an oxidation state: in a salt it's usually smaller, and in an alloy it also counts how the atoms share the space.", "Our own script averages the atoms' charges, and gives any maximum of the density on a bond between two like atoms of a non-metal or metalloid to those atoms.", "Electrons between the atoms, as in an electride, count as an atom's unless the density has a maximum there."], "caution": "The crystal's structure or ground state is in some doubt; see the notes after the results.", "structure": {"cell": {"a": 19.681, "b": 4.822, "c": 13.755, "beta": 122.37}, "sites": [["Ba", "4i", 0.0868, 0, 0.4355], ["Ba", "4i", 0.0864, 0, 0.9456], ["Ba", "4i", 0.3387, 0, 0.2504], ["Sr", "4i", 0.3367, 0, 0.7436], ["Ag", "4i", 0.2659, 0, 0.4538], ["Ag", "4i", 0.2666, 0, 0.9532]], "relaxed_in": "r²SCAN", "starting_structure": "a calculated one from the Alexandria database"}, "values": {"mean_charges_e": {"Ba": 0.68, "Sr": 0.69, "Ag": -1.36}, "charges_of_unlike_sites_e": {"Ba1": 0.58, "Ba2": 0.73, "Ba3": 0.73, "Ag1": -1.44, "Ag2": -1.29}, "mean_basin_volumes_Å3": {"Ba": 48.7, "Sr": 43.2, "Ag": 43.2}}, "ground_state": {"method": "r²SCAN", "program": "our DFT code", "energy_above_hull_meV_per_atom": 18, "magnetic_order": "none", "kind_of_order_is_decided_in_this_method": false}, "notes_on_the_results": {"notes": ["The remaining notes are on the crystal's structure and ground state.", "A rougher run with a net moment of 2 μB held in the primitive cell lay 8.6 meV per atom lower, so a state with moments probably lies lower."]}, "run_times": {"this_property": ["Our DFT code, r²SCAN single point with Bader charges (12 atoms, 200 k-points): 24 s on 16 vCPUs (AMD EPYC)."]}}